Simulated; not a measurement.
{"formula": "Mg3Pd4Cu", "space_group": "R-3m", "property": "electric field gradients and quadrupole couplings", "method": {"name": "r²SCAN", "program": "our DFT code", "known_error": "In our tests on 74 crystals, 83 quadrupole couplings of various elements lay typically 10% from the measured ones, and within 25% four times in five, though small ones can be far off."}, "notes": ["The gradients are for atoms at rest. Vzz is the tensor's principal value of largest size. A coupling is the size of eQVzz/h, for the isotope's tabulated quadrupole moment Q (Stone, IAEA, INDC(NDS)-0833, 2021). A site's number counts its element's sites in the structure's order."], "caution": "Some of these results are doubtful; see the notes after them.", "values": {"sites": {"Mg1": {"Vzz_1e21_V_per_m2": 0.05, "asymmetry": 0.0, "isotope": "25Mg", "quadrupole_coupling_size_MHz": 0.235, "highest_NQR_line_MHz": 0.071}, "Mg2": {"Vzz_1e21_V_per_m2": 0.05, "asymmetry": 0.0, "isotope": "25Mg", "quadrupole_coupling_size_MHz": 0.231, "highest_NQR_line_MHz": 0.069}, "Pd1": {"Vzz_1e21_V_per_m2": 2.96, "asymmetry": 0.0, "isotope": "105Pd", "quadrupole_coupling_size_MHz": 47.3, "highest_NQR_line_MHz": 14.2}, "Pd2": {"Vzz_1e21_V_per_m2": -3.09, "asymmetry": 0.0, "isotope": "105Pd", "quadrupole_coupling_size_MHz": 49.3, "highest_NQR_line_MHz": 14.8}, "Cu": {"Vzz_1e21_V_per_m2": -0.37, "asymmetry": 0.0, "Vzz_axis": "along c (towards a neighbouring Pd)", "isotope": "63Cu", "quadrupole_coupling_size_MHz": 1.98, "highest_NQR_line_MHz": 0.99}}}, "structure": {"cell": {"a": 4.381, "c": 21.501}, "sites": [["Mg", "3a", 0, 0, 0], ["Mg", "6c", 0, 0, 0.2475], ["Pd", "6c", 0, 0, 0.1257], ["Pd", "6c", 0, 0, 0.3763], ["Cu", "3b", 0, 0, 0.5]], "relaxed_in": "r²SCAN", "starting_structure": "a calculated one from the Alexandria database"}, "ground_state": {"method": "r²SCAN", "program": "our DFT code", "energy_above_hull_meV_per_atom": 5, "magnetic_order": "none"}, "notes_on_the_results": {"notes": ["At Cu, a coarser mesh of k-points changes the gradient by 7%.", "By Löwdin's projections, Cu's d orbitals hold 9.82 electrons, and dxy + dx²−y² − (dxz + dyz)/2 − dz² is 0.00, with z along the axis of Vzz. These counts move charge from anions to cations, so they compare only between sites with like neighbours, and to about 0.03 electron. A positive imbalance makes Vzz more positive, but uneven p orbitals, which aren't counted, often outweigh it.", "The gradient at Pd1 and Pd2 is what is left of large parts that cancel. In our repeats of gradients over 0.3 × 10²¹ V/m² that passed our other checks, our DFT code's and VASP's sizes differed by over a quarter at 3 of 36 sites of Pd and 12 of 55 of Pt.", "At Mg1, Mg2, Pd1 and Pd2, a coarser mesh of k-points may change the gradient by up to a quarter, or by 0.04 × 10²¹ V/m² where it is small."]}, "run_times": {"this_property": ["Our DFT code, r²SCAN single point with electric field gradients, 2 runs (8 atoms): 11 s (1,728 k-points) and 20 s (4,000 k-points) on 16 vCPUs (AMD EPYC).", "Our DFT code, r²SCAN single point (8 atoms, 864 k-points): 28 s on 4 vCPUs (AMD EPYC).", "Together these used 10 vCPU-minutes."]}}